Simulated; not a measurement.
{"formula": "BaLa2(Te3O8)(TeO3)2", "space_group": "C2/c", "property": "Bader charges", "method": {"name": "r²SCAN, with Bader's analysis of the density", "program": "our DFT code", "known_error": "In our tests on over 100 crystals, our DFT code's and VASP's mean charges of an element differed by 0.01 e in the median, and by about 0.3 e at most, in perchlorates, where our DFT code's match a calculation with all the electrons."}, "notes": ["Sites are numbered by element in the order of the structure's list, and are given only where an element's atoms differ by 0.05 e or more.", "A Bader charge is not an oxidation state: in a salt it's usually smaller, and in an alloy it also counts how the atoms share the space.", "Our own script averages the atoms' charges, and gives any maximum of the density on a bond between two like atoms of a non-metal or metalloid to those atoms.", "The values leave out spin–orbit coupling.", "The remaining notes are on the crystal's structure and ground state.", "The gap in r²SCAN is typically 20 to 30% too narrow, by our tests."], "values": {"mean_charges_e": {"Ba": 1.67, "La": 2.28, "Te": 2.31, "O": -1.27}, "charges_of_unlike_sites_e": {"O1": -1.25, "O2": -1.26, "O3": -1.24, "O4": -1.28, "O5": -1.27, "O6": -1.3, "O7": -1.29}, "mean_basin_volumes_Å3": {"Ba": 23.8, "La": 18.2, "Te": 19.6, "O": 14.9}}, "structure": {"cell": {"a": 19.132, "b": 6.056, "c": 13.326, "beta": 107.97}, "sites": [["Ba", "4c", 0.25, 0.25, 0], ["La", "8f", 0.1746, 0.2251, 0.6692], ["Te", "4e", 0, 0.7063, 0.25], ["Te", "8f", 0.0541, 0.2521, 0.03], ["Te", "8f", 0.1423, 0.2455, 0.3397], ["O", "8f", 0.0599, 0.0987, 0.7071], ["O", "8f", 0.0647, 0.4639, 0.587], ["O", "8f", 0.0819, 0.2891, 0.9052], ["O", "8f", 0.1489, 0.1621, 0.1087], ["O", "8f", 0.1683, 0.2405, 0.4857], ["O", "8f", 0.2015, 0.4836, 0.3202], ["O", "8f", 0.2118, 0.0307, 0.3291]], "relaxed_in": "r²SCAN", "starting_structure": "a calculated one from the Materials Project"}, "ground_state": {"method": "r²SCAN", "program": "our DFT code", "energy_above_hull_meV_per_atom": 0, "magnetic_order": "none"}, "run_times": {"this_property": ["Our DFT code, r²SCAN single point with Bader charges (44 atoms, 60 k-points): 43 s on 16 vCPUs (AMD EPYC)."]}}